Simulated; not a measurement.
{"formula": "Ca14Si19", "space_group": "R-3c", "property": "electric field gradients and quadrupole couplings", "method": {"name": "r²SCAN", "program": "dft", "known_error": "In our tests on 74 crystals, 83 quadrupole couplings of various elements lay typically 10% from the measured ones, and within 25% four times in five, though small ones can be far off."}, "notes": ["The gradients are for atoms at rest. Vzz is the tensor's principal value of largest size. A coupling is the size of eQVzz/h, for the isotope's tabulated quadrupole moment Q (Stone, IAEA, INDC(NDS)-0833, 2021). A site's number counts its element's sites in the structure's order."], "caution": "Some of these results are doubtful; see the notes after them.", "values": {"sites": {"Ca1": {"Vzz_1e21_V_per_m2": 0.37, "asymmetry": 0.0, "Vzz_axis": "along c", "isotope": "43Ca", "quadrupole_coupling_size_MHz": 0.368, "highest_NQR_line_MHz": 0.079}, "Ca2": {"Vzz_1e21_V_per_m2": 0.61, "asymmetry": 0.0, "Vzz_axis": "along c", "isotope": "43Ca", "quadrupole_coupling_size_MHz": 0.605, "highest_NQR_line_MHz": 0.13}, "Ca3": {"Vzz_1e21_V_per_m2": -2.31, "asymmetry": 0.0, "Vzz_axis": "along c (towards a neighbouring Si)", "isotope": "43Ca", "quadrupole_coupling_size_MHz": 2.28, "highest_NQR_line_MHz": 0.489}, "Ca4": {"Vzz_1e21_V_per_m2": 1.19, "asymmetry": 0.4, "Vzz_axis": "at 90° to its shortest bond (to Si)", "isotope": "43Ca", "quadrupole_coupling_size_MHz": 1.18, "highest_NQR_line_MHz": 0.248}, "Ca5": {"Vzz_1e21_V_per_m2": -0.92, "asymmetry": 0.91, "Vzz_axis": "at right angles to c (towards a neighbouring Si)", "isotope": "43Ca", "quadrupole_coupling_size_MHz": 0.906, "highest_NQR_line_MHz": 0.177}, "Si1": {"Vzz_1e21_V_per_m2": -5.33, "asymmetry": 0.0}, "Si2": {"Vzz_1e21_V_per_m2": -5.17, "asymmetry": 0.0}, "Si3": {"Vzz_1e21_V_per_m2": 2.98, "asymmetry": 0.5}, "Si4": {"Vzz_1e21_V_per_m2": -3.11, "asymmetry": 0.5}, "Si5": {"Vzz_1e21_V_per_m2": -4.23, "asymmetry": 0.81}}}, "structure": {"cell": {"a": 8.647, "c": 68.459}, "sites": [["Ca", "6b", 0, 0, 0], ["Ca", "12c", 0, 0, 0.0548], ["Ca", "12c", 0, 0, 0.1099], ["Ca", "18e", 0.2498, 0, 0.25], ["Ca", "36f", 0.0044, 0.2445, 0.187], ["Si", "12c", 0, 0, 0.1528], ["Si", "12c", 0, 0, 0.219], ["Si", "18e", 0.5854, 0, 0.25], ["Si", "36f", 0.0104, 0.2801, 0.7199], ["Si", "36f", 0.0235, 0.4288, 0.809]], "relaxed_in": "r²SCAN", "starting_structure": "a calculated one from the Materials Project"}, "ground_state": {"method": "r²SCAN", "program": "dft", "energy_above_hull_meV_per_atom": 3, "magnetic_order": "none"}, "notes_on_the_results": {"notes": ["At Si1, Si2, Si3, Si4 and Si5, a coarser mesh of k-points may change the gradient by up to a quarter, or by 0.04 × 10²¹ V/m² where it is small.", "Where the asymmetry is near 1, Vzz's sign and axis say little."]}, "run_times": {"this_property": ["r²SCAN single point with electric field gradients, 2 runs (66 atoms): 37 s (49 k-points) and 50 s (100 k-points) on 16 vCPUs (AMD EPYC)."]}}